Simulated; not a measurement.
{"formula": "GeTe2", "space_group": "I-42d", "property": "electronic permittivity and Born charges", "method": {"name": "HSE06 perturbation theory, with the ions held, on the structure from r²SCAN+rVV10", "program": "dft", "known_error": "In our tests of HSE06 on 19 crystals without moments, the electronic permittivity was typically 2% from the measured one, and at worst 35% too low."}, "notes": ["Those differ slightly, which adds to the error of any difference between the runs, and can by itself fail a check.", "The structure's stability wasn't tested in HSE06.", "The values leave out spin–orbit coupling.", "The remaining notes are on the crystal's structure and ground state.", "With spin–orbit coupling a gap in r²SCAN+rVV10 is usually too narrow, so it needn't be nearer the real one than the gap without."], "caution": "Some of these results are doubtful; see the notes after them.", "values": {"electronic_permittivity": null, "refractive_index": null, "principal_refractive_indices": null, "birefringence": null, "reflectance_below_the_gap": null, "electronic_polarisability_Å3_per_formula_unit": null, "electronic_permittivity_tensor": null, "born_charges_e": null}, "structure": {"cell": {"a": 6.147, "c": 10.747}, "sites": [["Ge", "4a", 0, 0, 0], ["Te", "8d", 0.2611, 0.25, 0.125]], "relaxed_in": "r²SCAN+rVV10", "starting_structure": "a calculated one from the Alexandria database"}, "ground_state": {"method": "r²SCAN+rVV10", "program": "dft", "energy_above_hull_meV_per_atom": 25, "magnetic_order": "none"}, "notes_on_the_results": {"notes": ["The numbers that follow are only as calculated, and are too unsure to count as results. The response to a field didn't converge with the k-points of our usual mesh, and no finer one was run.", "Electronic permittivity ε∞, with the ions held: 8.66 in the plane of a and b and 9.15 along c, with a mean of 8.83. Well below the gap and above the vibrations, the mean gives a refractive index of 2.971, and the birefringence is 0.081, with the higher index for a field along c.", "Born charges in e, as means over directions: Ge +2.47, Te −1.24 (principal values −1.91, −1.18 and −0.62).", "Where the gap without exact exchange is narrow or closed, as it is here, HSE06's electronic permittivity can be far off.", "The remaining notes are on the crystal's structure and ground state.", "In r²SCAN+rVV10, a gap as narrow as this crystal's is often half the real one, or less."]}, "run_times": {"this_property": ["HSE06 single point (6 atoms, 36 k-points): 14 s on 16 vCPUs (AMD EPYC).", "HSE06 DFPT permittivity and Born charges with their ground state (6 atoms, 36 k-points): 11 min on 16 vCPUs (AMD EPYC).", "r²SCAN DFPT permittivity and Born charges with their ground state (6 atoms, 36 k-points): 92 s on 4 vCPUs (AMD EPYC).", "r²SCAN DFPT permittivity and Born charges with their ground state (6 atoms, 5×5×5 k-mesh, further k-points of its own for the field's response): 25 s on 16 vCPUs (AMD EPYC).", "Together these used 3.3 vCPU-hours."]}}